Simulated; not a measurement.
{"series": "Loss of NH2 from M(NH2)(NMe2)3 as a radical, in the gas", "what_changes": "the central atom, M", "about": "These values are gathered from the members' own records, and the series may have further members that aren't given here. A pair of members is compared in the methods that have both. The methods disagree on it if two put it in opposite orders, each by more than any stated margin, and it's otherwise too close to tell if one is within that margin. Signs are counted likewise. A percentage is null where the mean size is within the margin. Agreement between methods doesn't show that they're right.", "quantities": [{"quantity": "the reaction's enthalpy at 298 K, in kJ/mol", "methods_and_checks": [{"for": ["Ti(NH2)(NMe2)3", "Zr(NH2)(NMe2)3", "Hf(NH2)(NMe2)3"], "about": "Single points, in Gaussian bases, on PBE0-D3(BJ) structures, with shared vibrational and spin–orbit terms. CCSD(T) is in a triple-zeta basis, with MP2's correction to quadruple zeta. A member may never have been made. The check that follows covers only the members that are marked as within it. On 30 measured transition metals' bond enthalpies (nearly all to F, Cl or methyl, and none of them to Zr or Hf), ωB97M-V is off by a mean of 18 kJ/mol (4.8%), and passes the marks that were set beforehand."}, {"for": ["Si(NH2)(NMe2)3", "Ge(NH2)(NMe2)3", "Sn(NH2)(NMe2)3"], "about": "Single points, in Gaussian bases, on PBE0-D3(BJ) structures, with shared vibrational and spin–orbit terms. CCSD(T) is in a triple-zeta basis, with MP2's correction to quadruple zeta. A member may never have been made. The check that follows covers only the members that are marked as within it. On 36 measured main-group bond enthalpies (nearly all to H, halogens or alkyls, and none of them to Ga or In), ωB97M-V is off by a mean of 10 kJ/mol (3.1%), and passes the marks that were set beforehand."}], "members": [{"member": "Ti(NH2)(NMe2)3", "ωB97M-V": 365.7, "PBE0-D3(BJ)": 363.9, "r²SCAN-D4": 374.7, "ωB97M(2)": 385.5, "CCSD(T)": 388.2}, {"member": "Zr(NH2)(NMe2)3", "ωB97M-V": 421.8, "PBE0-D3(BJ)": 403.0, "r²SCAN-D4": 395.2, "ωB97M(2)": 419.5, "CCSD(T)": 413.8}, {"member": "Hf(NH2)(NMe2)3", "ωB97M-V": 449.4, "PBE0-D3(BJ)": 428.8, "r²SCAN-D4": 421.6, "ωB97M(2)": 447.3, "CCSD(T)": 442.0}, {"member": "Si(NH2)(NMe2)3", "ωB97M-V": 473.5, "PBE0-D3(BJ)": 444.7, "r²SCAN-D4": 431.3, "ωB97M(2)": 469.7, "CCSD(T)": 462.6}, {"member": "Ge(NH2)(NMe2)3", "ωB97M-V": 359.7, "PBE0-D3(BJ)": 341.7, "r²SCAN-D4": 319.5, "ωB97M(2)": 365.9, "CCSD(T)": 363.7}, {"member": "Sn(NH2)(NMe2)3", "ωB97M-V": 297.1, "PBE0-D3(BJ)": 272.4, "r²SCAN-D4": 245.0, "ωB97M(2)": 299.8, "CCSD(T)": 294.4}], "agreement": {"margin": 4.0, "all methods": {"on_each_member's_sign": {"agree": 6, "disagree": 0}, "on_each_pair's_order": {"agree": 15, "disagree": 0}}, "PBE0-D3(BJ) against ωB97M-V": {"on_each_member's_sign": {"agree": 6, "disagree": 0}, "on_each_pair's_order": {"agree": 15, "disagree": 0}, "mean_difference": -18.8, "mean_absolute_difference_as_percent_of_the_mean_size": 4.8, "mean_absolute_difference_in_changes_between_members_as_percent_of_their_mean_size": 13.0}, "r²SCAN-D4 against ωB97M-V": {"on_each_member's_sign": {"agree": 6, "disagree": 0}, "on_each_pair's_order": {"agree": 15, "disagree": 0}, "mean_difference": -30.0, "mean_absolute_difference_as_percent_of_the_mean_size": 8.4, "mean_absolute_difference_in_changes_between_members_as_percent_of_their_mean_size": 30.2}, "ωB97M(2) against ωB97M-V": {"on_each_member's_sign": {"agree": 6, "disagree": 0}, "on_each_pair's_order": {"agree": 15, "disagree": 0}, "mean_difference": 3.42, "mean_absolute_difference_as_percent_of_the_mean_size": 1.6, "mean_absolute_difference_in_changes_between_members_as_percent_of_their_mean_size": 12.3}, "CCSD(T) against ωB97M-V": {"on_each_member's_sign": {"agree": 6, "disagree": 0}, "on_each_pair's_order": {"agree": 15, "disagree": 0}, "mean_difference": -0.417, "mean_absolute_difference_as_percent_of_the_mean_size": 2.3, "mean_absolute_difference_in_changes_between_members_as_percent_of_their_mean_size": 17.2}}}, {"quantity": "the length of the bond that breaks, in Å", "methods_and_checks": ["Relaxed in PBE0-D3(BJ), in the DFT code. On 33 measured gas-phase bond lengths, PBE0-D3(BJ) is off by a mean of 0.009 Å (0.5%), and passes the marks that were set beforehand."], "members": [{"member": "Ti(NH2)(NMe2)3", "PBE0-D3(BJ)": 1.921}, {"member": "Zr(NH2)(NMe2)3", "PBE0-D3(BJ)": 2.07}, {"member": "Hf(NH2)(NMe2)3", "PBE0-D3(BJ)": 2.049}, {"member": "Si(NH2)(NMe2)3", "PBE0-D3(BJ)": 1.719}, {"member": "Ge(NH2)(NMe2)3", "PBE0-D3(BJ)": 1.834}, {"member": "Sn(NH2)(NMe2)3", "PBE0-D3(BJ)": 2.03}]}]}